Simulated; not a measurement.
{"formula": "CaCuGa6", "space_group": "P4/mmm", "property": "electric field gradients and quadrupole couplings", "method": {"name": "r²SCAN", "program": "dft", "known_error": "In our tests on 74 crystals, 83 quadrupole couplings of various elements lay typically 10% from the measured ones, and within 25% four times in five, though small ones can be far off."}, "notes": ["The gradients are for atoms at rest. Vzz is the tensor's principal value of largest size. A coupling is the size of eQVzz/h, for the isotope's tabulated quadrupole moment Q (Stone, IAEA, INDC(NDS)-0833, 2021). A site's number counts its element's sites in the structure's order."], "caution": "Some of these results are doubtful; see the notes after them.", "values": {"sites": {"Ca": {"Vzz_1e21_V_per_m2": 0.72, "asymmetry": 0.0, "isotope": "43Ca", "quadrupole_coupling_size_MHz": 0.706, "highest_NQR_line_MHz": 0.151}, "Cu": {"Vzz_1e21_V_per_m2": 1.1, "asymmetry": 0.0, "Vzz_axis": "along c", "isotope": "63Cu", "quadrupole_coupling_size_MHz": 5.85, "highest_NQR_line_MHz": 2.92}, "Ga1": {"Vzz_1e21_V_per_m2": -2.3, "asymmetry": 0.0, "isotope": "69Ga", "quadrupole_coupling_size_MHz": 9.52, "highest_NQR_line_MHz": 4.76}, "Ga2": {"Vzz_1e21_V_per_m2": 3.9, "asymmetry": 0.96, "isotope": "69Ga", "quadrupole_coupling_size_MHz": 16.1, "highest_NQR_line_MHz": 9.23}}}, "structure": {"cell": {"a": 4.323, "c": 7.815}, "sites": [["Ca", "1a", 0, 0, 0], ["Cu", "1b", 0, 0, 0.5], ["Ga", "2h", 0.5, 0.5, 0.1546], ["Ga", "4i", 0, 0.5, 0.3321]], "relaxed_in": "r²SCAN", "starting_structure": "a calculated one from the Alexandria database"}, "ground_state": {"method": "r²SCAN", "program": "dft", "energy_above_hull_meV_per_atom": 0, "magnetic_order": "none"}, "notes_on_the_results": {"notes": ["By Löwdin's projections, Cu's d orbitals hold 9.68 electrons, and dxy + dx²−y² − (dxz + dyz)/2 − dz² is −0.02, with z along the axis of Vzz. These counts move charge from anions to cations, so they compare only between sites with like neighbours, and to about 0.03 electron. A positive imbalance makes Vzz more positive, but uneven p orbitals, which aren't counted, often outweigh it.", "At Ca, Ga1 and Ga2, a coarser mesh of k-points may change the gradient by up to a quarter, or by 0.04 × 10²¹ V/m² where it is small.", "Where the asymmetry is near 1, Vzz's sign and axis say little."]}, "run_times": {"this_property": ["r²SCAN single point with electric field gradients (8 atoms, 2,700 k-points): 14 s on 16 vCPUs (AMD EPYC).", "r²SCAN single point with electric field gradients (8 atoms, 1,280 k-points): 21 s on 4 vCPUs (AMD EPYC).", "r²SCAN single point (8 atoms, 576 k-points): 30 s on 4 vCPUs (AMD EPYC).", "Together these used 7.1 vCPU-minutes."]}}